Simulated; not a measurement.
{"formula": "Ba3ZnSi2", "space_group": "P2_1/c", "property": "infrared spectrum", "method": {"name": "r²SCAN, from the harmonic vibrations at Γ and the Born charges", "program": "dft", "known_error": "In our tests of r²SCAN on 200 measured infrared and Raman lines of 41 crystals, half of the frequencies were within 1.6% and nine in ten within 7%, soft ones worst, but no intensity was compared with a measurement."}, "notes": ["By symmetry, the optical modes are 18Ag + 18Bg, seen in Raman spectra alone; and 17Au + 16Bu, seen in infrared spectra alone.", "Only a few kinds of bond are examined in naming a mode's motion, so it may also stretch others.", "The lines are at their harmonic, transverse frequencies. Stability away from Γ wasn't calculated. Intensities are areas, averaged over directions and for a mole of the formula as it's written. A relative one has the largest as 100, and is null where symmetry forbids the line. Brackets give the direction of the field that is absorbed. Only the main shares of the kinetic energy are given."], "structure": {"cell": {"a": 8.002, "b": 11.314, "c": 10.596, "beta": 109.53}, "sites": [["Ba", "4e", 0.2068, 0.0245, 0.3872], ["Ba", "4e", 0.2463, 0.0638, 0.9784], ["Ba", "4e", 0.29, 0.7234, 0.1869], ["Zn", "4e", 0.2177, 0.1786, 0.6729], ["Si", "4e", 0.0312, 0.7068, 0.3774], ["Si", "4e", 0.4487, 0.0455, 0.7259]], "relaxed_in": "r²SCAN", "starting_structure": "a calculated one from the Alexandria database"}, "values": {"infrared_active_lines": 33, "strongest_line_cm-1": 369, "its_intensity_km_per_mol": 700, "total_intensity_km_per_mol": 3088, "highest_polar_longitudinal_frequency_cm-1": 387, "lines": [{"frequency_cm-1": 33, "symmetry": "Au (∥ b)", "relative_intensity": 0, "raman_active": false, "kinetic_energy": "Ba 77%"}, {"frequency_cm-1": 35, "symmetry": "Bu (⊥ b)", "relative_intensity": 0, "raman_active": false, "kinetic_energy": "Ba 81%"}, {"frequency_cm-1": 36, "symmetry": "Ag", "relative_intensity": null, "raman_active": true, "kinetic_energy": "Ba 81%"}, {"frequency_cm-1": 37, "symmetry": "Bg", "relative_intensity": null, "raman_active": true, "kinetic_energy": "Ba 68%, Zn 23%"}, {"frequency_cm-1": 39, "symmetry": "Bg", "relative_intensity": null, "raman_active": true, "kinetic_energy": "Ba 89%"}, {"frequency_cm-1": 41, "symmetry": "Au (∥ b)", "relative_intensity": 0, "raman_active": false, "kinetic_energy": "Ba 96%"}, {"frequency_cm-1": 47, "symmetry": "Ag", "relative_intensity": null, "raman_active": true, "kinetic_energy": "Ba 72%, Si 16%"}, {"frequency_cm-1": 47, "symmetry": "Au (∥ b)", "relative_intensity": 0, "raman_active": false, "kinetic_energy": "Ba 94%"}, {"frequency_cm-1": 49, "symmetry": "Bu (⊥ b)", "relative_intensity": 2, "raman_active": false, "kinetic_energy": "Ba 97%"}, {"frequency_cm-1": 51, "symmetry": "Ag", "relative_intensity": null, "raman_active": true, "kinetic_energy": "Ba 90%"}, {"frequency_cm-1": 51, "symmetry": "Bg", "relative_intensity": null, "raman_active": true, "kinetic_energy": "Ba 88%"}, {"frequency_cm-1": 56, "symmetry": "Bu (⊥ b)", "relative_intensity": 7, "raman_active": false, "kinetic_energy": "Ba 75%, Zn 23%"}, {"frequency_cm-1": 57, "symmetry": "Au (∥ b)", "relative_intensity": 0, "raman_active": false, "kinetic_energy": "Ba 93%"}, {"frequency_cm-1": 58, "symmetry": "Ag", "relative_intensity": null, "raman_active": true, "kinetic_energy": "Ba 80%, Zn 17%"}, {"frequency_cm-1": 59, "symmetry": "Bg", "relative_intensity": null, "raman_active": true, "kinetic_energy": "Ba 93%"}, {"frequency_cm-1": 59, "symmetry": "Ag", "relative_intensity": null, "raman_active": true, "kinetic_energy": "Ba 90%"}, {"frequency_cm-1": 61, "symmetry": "Ag", "relative_intensity": null, "raman_active": true, "kinetic_energy": "Ba 74%, Zn 21%"}, {"frequency_cm-1": 64, "symmetry": "Bg", "relative_intensity": null, "raman_active": true, "kinetic_energy": "Ba 88%"}, {"frequency_cm-1": 65, "symmetry": "Au (∥ b)", "relative_intensity": 0, "raman_active": false, "kinetic_energy": "Ba 64%, Zn 26%"}, {"frequency_cm-1": 66, "symmetry": "Ag", "relative_intensity": null, "raman_active": true, "kinetic_energy": "Ba 88%"}, {"frequency_cm-1": 67, "symmetry": "Bu (⊥ b)", "relative_intensity": 0, "raman_active": false, "kinetic_energy": "Ba 91%"}, {"frequency_cm-1": 70, "symmetry": "Bu (⊥ b)", "relative_intensity": 3, "raman_active": false, "kinetic_energy": "Ba 83%"}, {"frequency_cm-1": 71, "symmetry": "Bg", "relative_intensity": null, "raman_active": true, "kinetic_energy": "Ba 78%, Zn 19%"}, {"frequency_cm-1": 71, "symmetry": "Ag", "relative_intensity": null, "raman_active": true, "kinetic_energy": "Ba 85%"}, {"frequency_cm-1": 74, "symmetry": "Bu (⊥ b)", "relative_intensity": 0, "raman_active": false, "kinetic_energy": "Ba 92%"}, {"frequency_cm-1": 74, "symmetry": "Au (∥ b)", "relative_intensity": 4, "raman_active": false, "kinetic_energy": "Ba 67%, Zn 27%"}, {"frequency_cm-1": 78, "symmetry": "Au (∥ b)", "relative_intensity": 0, "raman_active": false, "kinetic_energy": "Ba 91%"}, {"frequency_cm-1": 78, "symmetry": "Ag", "relative_intensity": null, "raman_active": true, "kinetic_energy": "Ba 49%, Zn 36%"}, {"frequency_cm-1": 81, "symmetry": "Bg", "relative_intensity": null, "raman_active": true, "kinetic_energy": "Ba 72%, Zn 22%"}, {"frequency_cm-1": 82, "symmetry": "Au (∥ b)", "relative_intensity": 0, "raman_active": false, "kinetic_energy": "Ba 72%, Zn 16%"}, {"frequency_cm-1": 85, "symmetry": "Bu (⊥ b)", "relative_intensity": 15, "raman_active": false, "kinetic_energy": "Zn 41%, Si 30%, Ba 28%", "motion": "shifts ZnSi₂ groups"}, {"frequency_cm-1": 86, "symmetry": "Bg", "relative_intensity": null, "raman_active": true, "kinetic_energy": "Ba 77%, Zn 23%"}, {"frequency_cm-1": 89, "symmetry": "Bg", "relative_intensity": null, "raman_active": true, "kinetic_energy": "Ba 46%, Zn 39%, Si 15%"}, {"frequency_cm-1": 89, "symmetry": "Au (∥ b)", "relative_intensity": 27, "raman_active": false, "kinetic_energy": "Zn 49%, Ba 33%, Si 18%"}, {"frequency_cm-1": 90, "symmetry": "Bu (⊥ b)", "relative_intensity": 2, "raman_active": false, "kinetic_energy": "Ba 52%, Zn 47%"}, {"frequency_cm-1": 93, "symmetry": "Bg", "relative_intensity": null, "raman_active": true, "kinetic_energy": "Ba 71%, Zn 21%"}, {"frequency_cm-1": 93, "symmetry": "Ag", "relative_intensity": null, "raman_active": true, "kinetic_energy": "Ba 60%, Zn 36%"}, {"frequency_cm-1": 97, "symmetry": "Bg", "relative_intensity": null, "raman_active": true, "kinetic_energy": "Ba 92%"}, {"frequency_cm-1": 98, "symmetry": "Au (∥ b)", "relative_intensity": 4, "raman_active": false, "kinetic_energy": "Ba 70%, Zn 21%"}, {"frequency_cm-1": 104, "symmetry": "Ag", "relative_intensity": null, "raman_active": true, "kinetic_energy": "Ba 76%"}, {"frequency_cm-1": 105, "symmetry": "Bu (⊥ b)", "relative_intensity": 4, "raman_active": false, "kinetic_energy": "Ba 73%, Zn 24%"}, {"frequency_cm-1": 109, "symmetry": "Ag", "relative_intensity": null, "raman_active": true, "kinetic_energy": "Zn 76%, Ba 23%"}, {"frequency_cm-1": 110, "symmetry": "Bg", "relative_intensity": null, "raman_active": true, "kinetic_energy": "Zn 82%, Ba 17%"}, {"frequency_cm-1": 113, "symmetry": "Au (∥ b)", "relative_intensity": 3, "raman_active": false, "kinetic_energy": "Zn 70%, Ba 27%"}, {"frequency_cm-1": 113, "symmetry": "Bu (⊥ b)", "relative_intensity": 14, "raman_active": false, "kinetic_energy": "Zn 57%, Ba 40%"}, {"frequency_cm-1": 128, "symmetry": "Bu (⊥ b)", "relative_intensity": 39, "raman_active": false, "kinetic_energy": "Si 86%", "motion": "turns ZnSi₂ groups"}, {"frequency_cm-1": 129, "symmetry": "Au (∥ b)", "relative_intensity": 0, "raman_active": false, "kinetic_energy": "Si 87%", "motion": "turns ZnSi₂ groups"}, {"frequency_cm-1": 142, "symmetry": "Ag", "relative_intensity": null, "raman_active": true, "kinetic_energy": "Si 90%"}, {"frequency_cm-1": 146, "symmetry": "Au (∥ b)", "relative_intensity": 16, "raman_active": false, "kinetic_energy": "Si 82%"}, {"frequency_cm-1": 148, "symmetry": "Bu (⊥ b)", "relative_intensity": 37, "raman_active": false, "kinetic_energy": "Si 85%"}, {"frequency_cm-1": 152, "symmetry": "Bg", "relative_intensity": null, "raman_active": true, "kinetic_energy": "Si 95%", "motion": "turns ZnSi₂ groups"}, {"frequency_cm-1": 161, "symmetry": "Ag", "relative_intensity": null, "raman_active": true, "kinetic_energy": "Si 94%", "motion": "turns ZnSi₂ groups"}, {"frequency_cm-1": 165, "symmetry": "Bg", "relative_intensity": null, "raman_active": true, "kinetic_energy": "Si 92%"}, {"frequency_cm-1": 167, "symmetry": "Ag", "relative_intensity": null, "raman_active": true, "kinetic_energy": "Si 89%", "motion": "turns ZnSi₂ groups"}, {"frequency_cm-1": 170, "symmetry": "Bu (⊥ b)", "relative_intensity": 40, "raman_active": false, "kinetic_energy": "Si 90%", "motion": "turns ZnSi₂ groups"}, {"frequency_cm-1": 182, "symmetry": "Bg", "relative_intensity": null, "raman_active": true, "kinetic_energy": "Si 93%", "motion": "turns ZnSi₂ groups"}, {"frequency_cm-1": 184, "symmetry": "Au (∥ b)", "relative_intensity": 0, "raman_active": false, "kinetic_energy": "Si 94%", "motion": "turns ZnSi₂ groups"}, {"frequency_cm-1": 202, "symmetry": "Ag", "relative_intensity": null, "raman_active": true, "kinetic_energy": "Si 87%"}, {"frequency_cm-1": 203, "symmetry": "Au (∥ b)", "relative_intensity": 32, "raman_active": false, "kinetic_energy": "Si 88%"}, {"frequency_cm-1": 214, "symmetry": "Bg", "relative_intensity": null, "raman_active": true, "kinetic_energy": "Si 98%"}, {"frequency_cm-1": 217, "symmetry": "Bu (⊥ b)", "relative_intensity": 27, "raman_active": false, "kinetic_energy": "Si 95%", "motion": "turns ZnSi₂ groups"}, {"frequency_cm-1": 312, "symmetry": "Au (∥ b)", "relative_intensity": 1, "raman_active": false, "kinetic_energy": "Si 99%", "motion": "stretches Zn–Si symmetrically"}, {"frequency_cm-1": 313, "symmetry": "Ag", "relative_intensity": null, "raman_active": true, "kinetic_energy": "Si 99%", "motion": "stretches Zn–Si symmetrically"}, {"frequency_cm-1": 313, "symmetry": "Bg", "relative_intensity": null, "raman_active": true, "kinetic_energy": "Si 99%", "motion": "stretches Zn–Si symmetrically"}, {"frequency_cm-1": 320, "symmetry": "Bu (⊥ b)", "relative_intensity": 0, "raman_active": false, "kinetic_energy": "Si 99%", "motion": "stretches Zn–Si symmetrically"}, {"frequency_cm-1": 363, "symmetry": "Ag", "relative_intensity": null, "raman_active": true, "kinetic_energy": "Si 59%, Zn 41%", "motion": "stretches Zn–Si antisymmetrically"}, {"frequency_cm-1": 368, "symmetry": "Au (∥ b)", "relative_intensity": 61, "raman_active": false, "kinetic_energy": "Si 60%, Zn 40%", "motion": "stretches Zn–Si antisymmetrically"}, {"frequency_cm-1": 369, "symmetry": "Bu (⊥ b)", "relative_intensity": 100, "raman_active": false, "kinetic_energy": "Si 60%, Zn 40%", "motion": "stretches Zn–Si antisymmetrically"}, {"frequency_cm-1": 372, "symmetry": "Bg", "relative_intensity": null, "raman_active": true, "kinetic_energy": "Si 60%, Zn 40%", "motion": "stretches Zn–Si antisymmetrically"}]}, "ground_state": {"method": "r²SCAN", "program": "dft", "energy_above_hull_meV_per_atom": 42, "magnetic_order": "none"}, "notes_on_the_results": {"notes": ["The Born charges, as means over directions and each element's atoms, are 2.22 for Ba, 0.29 for Zn and −3.48 for Si. A line's dipole needn't follow from the mean Born charges, since their principal values run from 1.70 to 2.97 for Ba, from −0.96 to 2.76 for Zn and from −4.44 to −2.86 for Si.", "The remaining notes are on the crystal's structure and ground state.", "At its size, the gap in r²SCAN is typically 20 to 40% too narrow, by our tests, and can be under half the real one."]}, "run_times": {"this_property": ["r²SCAN DFPT Γ-point phonons, permittivity and Born charges with their ground state (24 atoms, 48 k-points, further k-points of its own for the field's response): 8.1 min on 16 vCPUs (Intel Xeon)."]}}